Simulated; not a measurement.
{"formula": "ZnMn2O4", "space_group": "I4_1/amd", "property": "the optical frequencies, with the atoms that move in each", "method": {"name": "lattice dynamics at Γ, starting from the crystal as relaxed in revPBE", "program": "our DFT code", "run_in": "revPBE", "as_run": ["Our DFT code calculated the vibrations at Γ by perturbation theory in revPBE, for the relaxed crystal, in its magnetic order and averaged over that order's domains."], "in_general": "The harmonic frequencies at the zone centre of the primitive cell are calculated in the ground state's own method and magnetic order, for a metal or an insulator. They leave out the longitudinal shift, anharmonicity and the rest of the zone, so they can't show that a crystal is stable. Against 15 or more crystals' measurements, r²SCAN's and HSE06's highest frequency was typically 2 or 3% off, more if soft. Our DFT code gives the force constants, or VASP the forces on displaced atoms, from which our own scripts take them. The scripts impose the crystal's symmetry and the acoustic sum rule, and find the modes."}, "notes": ["Our DFT code calculated the vibrations at Γ by perturbation theory in revPBE, for the relaxed crystal, in its magnetic order and averaged over that order's domains."], "values": {"lowest_optical_vibration_at_Γ_in_cm⁻¹": 115, "highest_vibration_at_Γ_without_the_longitudinal_shift_in_cm⁻¹": 626}, "structure": {"origin_choice": 2, "cell": {"a": 5.763, "c": 9.632}, "sites": [["Zn", "4a", 0, 0.75, 0.125], ["Mn", "8d", 0, 0, 0.5], ["O", "16h", 0, 0.0259, 0.253]], "relaxed_in": "revPBE", "starting_structure": "a measured one from the Crystallography Open Database"}, "notes_on_the_results": {"notes": ["Optical vibrations at Γ in cm⁻¹, each with the element that has the largest share of its kinetic energy: 115 (×2, 76% Mn), 136 (×2, 67% Mn), 145 (49% Zn), 151 (81% Zn), 152 (94% Mn), 153 (×2, 89% Zn), 205 (×2, 53% O), 214 (85% Mn), 237 (73% O), 251 (92% Mn), 254 (×2, 91% O), 268 (100% O), 307 (82% O), 315 (×2, 64% O), 340 (56% Mn), 342 (68% Mn), 382 (100% O), 393 (100% O), 402 (64% O), 442 (85% O), 449 (×2, 98% O), 462 (×2, 67% O), 487 (92% O), 552 (×2, 100% O), 562 (79% O), 566 (×2, 69% O), 589 (99% O), 614 (85% O), 626 (100% O). In a polar crystal these are the transverse frequencies.", "Each element's frequency in cm⁻¹, if one of its atoms moved in every primitive cell, all in step, with the other atoms held, as a root mean square over sites and directions: Zn 179, Mn 282 and O 429. The root mean square of all the frequencies at Γ, with the three acoustic ones as zero, is 364 cm⁻¹."]}, "run_times": {"this_calculation": ["Our DFT code, revPBE DFPT Γ-point phonons with their ground state (14 atoms, 128 k-points, spin-polarised): 6.7 min on 16 vCPUs (Intel Xeon)."]}}